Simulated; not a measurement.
{"formula": "Gd3AlO6", "space_group": "Cmc2_1", "property": "dielectric response", "method": {"name": "r²SCAN finite displacements for the vibrations and the Born charges, by forces and Berry phases, and HSE06 perturbation theory for the electronic permittivity, at 0 K, in its magnetic order", "program": "dft", "known_error": "In our tests of this method on magnetic insulators in which HSE06 gave a value, most of them with a U, the electronic permittivity was typically 5% from the measured one (12 crystals, whose mean errors reached 10%), and the static one typically 7% (15, many measured at room temperature, whose mean errors reached 21%)."}, "notes": ["The indices and the reflectance, at normal incidence, hold well below the gap and above the vibrations, and the polarisability is by Clausius and Mossotti's relation. A single permittivity is a mean over directions, and the single index and the reflectance follow from the mean electronic permittivity. The principal indices are listed lowest first, and the birefringence is their spread.", "Tensors have x along a and y in the plane of a and b, and a Born tensor is that of the atom at its site's listed position, with a row for each direction of the field. An element's sites are numbered in the structure's order.", "The listed frequencies are harmonic, at Γ and transverse, with each degenerate set given once. Stability away from Γ wasn't calculated.", "The static permittivity is for a cell that keeps its shape, so it leaves out any part from a piezoelectric strain.", "The remaining notes are on the crystal's structure and ground state.", "The gap in r²SCAN is typically 20 to 30% too narrow, by our tests.", "r²SCAN can choose the wrong magnetic order, or give one to a crystal that really has none."], "caution": "Some of these results are doubtful; see the notes after them.", "structure": {"cell": {"a": 8.952, "b": 11.218, "c": 5.43}, "sites": [["Gd", "4a", 0, 0.1042, 0], ["Gd", "8b", 0.1923, 0.3938, 0.0432], ["Al", "4a", 0, 0.3062, 0.5801], ["O", "4a", 0, 0.2862, 0.2572], ["O", "4a", 0, 0.454, 0.7], ["O", "8b", 0.1518, 0.2393, 0.7399], ["O", "8b", 0.16, 0.0143, 0.2737]], "relaxed_in": "r²SCAN", "starting_structure": "a calculated one from the Open Quantum Materials Database"}, "values": {"static_permittivity": 14.3, "electronic_permittivity": 3.68, "ionic_permittivity": 10.6, "refractive_index": 1.92, "principal_refractive_indices": [1.906, 1.923, 1.924], "birefringence": 0.018, "reflectance_below_the_gap": 0.099, "electronic_polarisability_Å3_per_formula_unit": 15.4, "static_permittivity_tensor": [[15.1, 0, 0], [0, 13.9, 0], [0, 0, 13.9]], "electronic_permittivity_tensor": [[3.7, 0, 0], [0, 3.63, 0], [0, 0, 3.7]], "born_charges_e": [{"site": "Gd1", "mean": 3.8, "tensor": [[3.81, 0, 0], [0, 3.7, -0.15], [0, -0.2, 3.89]]}, {"site": "Gd2", "mean": 3.88, "tensor": [[3.98, 0.34, 0.13], [0.32, 3.86, -0.04], [0.19, -0.03, 3.81]]}, {"site": "Al", "mean": 2.57, "tensor": [[2.36, 0, 0], [0, 2.5, -0.1], [0, -0.01, 2.84]]}, {"site": "O1", "mean": -2.29, "tensor": [[-2.09, 0, 0], [0, -2.21, 0.04], [0, -0.03, -2.56]]}, {"site": "O2", "mean": -2.22, "tensor": [[-2.27, 0, 0], [0, -2.35, 0.21], [0, 0.25, -2.04]]}, {"site": "O3", "mean": -2.28, "tensor": [[-2.21, 0.21, 0.14], [0.26, -2.49, -0.29], [0.23, -0.29, -2.13]]}, {"site": "O4", "mean": -2.54, "tensor": [[-2.67, -0.07, -0.22], [-0.05, -2.2, -0.18], [-0.16, -0.12, -2.75]]}], "infrared_active_frequencies_cm-1": [98, 107, 110, 111, 127, 132, 144, 175, 176, 177, 184, 215, 225, 225, 236, 244, 271, 278, 311, 316, 322, 338, 341, 346, 348, 383, 389, 389, 409, 410, 427, 471, 484, 527, 532, 560, 605, 664, 666, 669, 681, 692, 724, 744], "permittivity_that_each_adds": [0.07, 0.04, 0.03, 0.18, 0.02, 0.01, 0.01, 1.24, 0.06, 1.33, 0.07, 0.05, 2.08, 1.05, 0.13, 0.06, 0.45, 0.02, 0.62, 0.09, 0.02, 0.01, 0.26, 0.22, 0.16, 0.43, 0.58, 0.61, 0.01, 0.06, 0.01, 0.13, 0.02, 0.0, 0.0, 0.01, 0.0, 0.04, 0.06, 0.15, 0.1, 0.0, 0.12, 0.0], "other_optical_frequencies_cm-1": [73, 115, 133, 147, 204, 242, 290, 350, 358, 398, 445, 570, 703], "highest_polar_longitudinal_frequency_cm-1": 790}, "ground_state": {"method": "r²SCAN", "program": "dft", "energy_above_hull_meV_per_atom": 12, "magnetic_order": "ferrimagnetic", "kind_of_order_is_decided_in_this_method": false}, "notes_on_the_results": {"notes": ["Perturbation theory here doesn't take r²SCAN with spin, so the electronic permittivity is HSE06's, on the same structure. The field's k-mesh was a little too coarse. So HSE06's response is corrected by half of the change that PBEsol shows from that mesh to a converged one, since HSE06's electronic permittivity changed by about that share in our tests. Uncorrected, the mean electronic permittivity is 3.63.", "Of the 10.6 that the ions add to the mean permittivity, 2.08 comes from the vibration at 225 cm⁻¹ (kinetic energy 52% O, 24% Al and 24% Gd), 1.33 from that at 177 cm⁻¹ (53% Gd, 34% O and 13% Al) and 1.24 from that at 175 cm⁻¹ (81% O and 11% Gd). The lowest vibration that adds 0.1 or more is at 111 cm⁻¹ (97% Gd), and adds 0.18. The polar vibrations' mean frequency, weighted by what each adds and taken over inverse squares, is 225 cm⁻¹.", "The lowest optical vibration's kinetic energy is 91% Gd, and the highest one's 63% O and 37% Al.", "For comparison, the crystal was relaxed again and calculated wholly in PBEsol. Its volume there is 1.9% smaller. That gives a mean electronic permittivity of 4.37 and a static one of 15.5, with the lowest vibration at 72 cm⁻¹. That relaxation, and any run in PBEsol with phonons or Berry phases, count in this record's times, but not in its values.", "The remaining notes are on the crystal's structure and ground state.", "The magnetic order is undecided, since the lowest states are too close to rank with confidence.", "The gap depends on the order: in r²SCAN and on the same k-points, another state, with opposed spins and no net moment, has a gap that is 0.08 eV wider."]}, "run_times": {"this_property": ["r²SCAN finite-difference Γ-point phonons with their ground state (20 atoms, 48 k-points, spin-polarised): 9.1 min on 16 vCPUs (AMD EPYC).", "r²SCAN single point with Berry-phase polarisation (20 atoms, 80 k-points, spin-polarised): 2.5 min on 4 vCPUs (AMD EPYC).", "r²SCAN single point with Berry-phase polarisation, 34 runs (20 atoms, 80 k-points, spin-polarised): 64 s to 2.2 min each on 16 vCPUs, summing to 55 min.", "HSE06 single point (20 atoms, 8 k-points, spin-polarised): 35 s on 16 vCPUs (AMD EPYC).", "HSE06 DFPT permittivity and Born charges with their ground state (20 atoms, 8 k-points, spin-polarised): 14 min on 16 vCPUs (AMD EPYC).", "PBEsol single point (20 atoms, 48 k-points, spin-polarised): 19 s on 4 vCPUs (AMD EPYC).", "PBEsol single point, 2 runs (20 atoms, 180 k-points, spin-polarised): 19 to 24 s each on 16 vCPUs (AMD EPYC).", "PBEsol single point with band energies, 4 runs (20 atoms, 180 k-points, spin-polarised): from 18 s (bands at 8 k-points) to 33 s (bands at 67 k-points) on 16 vCPUs (AMD EPYC), summing to 1.8 min.", "PBEsol DFPT permittivity and Born charges with their ground state (20 atoms, 8 k-points, spin-polarised): 2.7 min on 4 vCPUs (AMD EPYC).", "PBEsol DFPT permittivity and Born charges with their ground state (20 atoms, 48 k-points, 96-point k-mesh for the field's response in a reduced basis, spin-polarised): 3.7 min on 16 vCPUs (AMD EPYC).", "PBEsol relaxation (20 atoms, 48 k-points, spin-polarised, 7 steps): 14 s on 16 vCPUs (AMD EPYC).", "PBEsol DFPT Γ-point phonons, permittivity and Born charges with their ground state (20 atoms, 48 k-points, 96-point k-mesh for the field's response in a reduced basis, spin-polarised): 9.2 min on 16 vCPUs (AMD EPYC).", "Together these used 25 vCPU-hours."]}}